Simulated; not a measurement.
{"formula": "CsTlO", "space_group": "C2/m", "property": "orbital make-up of the electronic states", "method": {"name": "r²SCAN+rVV10, with Löwdin's projections of the states", "program": "our DFT code", "known_error": "In our tests on 61 crystals, our DFT code and VASP agreed within 0.05 eV on a centre and 1 point on a share nine times in ten, but another choice of orbitals often changes a share by 10 to 60% of itself, and typically moves a centre by 0.1 eV, or by 0.3 for an early metal's d and 0.7 for a metal's p."}, "notes": ["Our DFT code projects the states on free atoms' orbitals, made orthogonal by Löwdin's method, and our own script averages over energy, so counts and shares are approximate.", "A shell's centre is the mean energy of the middle 80% of its filled states, over all its element's atoms, and its marks are the means around their 10% and 90% points. Its count includes its share of the bonds, so a formally empty shell has one too.", "What a shell has below the lowest energy that is counted, as in the 2s bands of N, O and F, is left out, so its count can be short.", "Energies are from the valence-band top, and states are counted down to −12 eV, or −17 for Cs 5p and Tl 6s. A shell may have gaps between its marks, so its centre is a mean and needn't be a level. Weight in a distant band can pull a mark far out, and the centre too.", "The shares of the highest filled and the lowest empty state are means over any states that are degenerate with them. Those within 0.3 eV can differ, since a flatter band nearby can outweigh that state.", "The rest of the states lies in shells that aren't named, such as most elements' outer s, or in no orbital, as between the atoms. At the lowest empty state it is so large that the named shells are a poor description. Most metals' empty p shells aren't projected on, so their neighbours' counts and shares take in part of that weight.", "The empty d shell of Cs isn't projected on, so the other atoms' shares take in part of that weight.", "These states are calculated without spin–orbit coupling, which would split Cs 5p and Tl 6p.", "The remaining notes are on the crystal's structure and ground state.", "The gap in r²SCAN+rVV10 is typically 20 to 30% too narrow, by our tests."], "values": {"filled_shells": {"Cs 5p": {"electrons_per_atom": 5.9, "centre_eV": -8.55, "lower_mark_eV": -9.2, "upper_mark_eV": -7.9}, "Tl 6s": {"electrons_per_atom": 1.5, "centre_eV": -4.3, "lower_mark_eV": -5.3, "upper_mark_eV": -0.5}, "Tl 6p": {"electrons_per_atom": 1.1, "centre_eV": -1.92, "lower_mark_eV": -7.4, "upper_mark_eV": -0.2}, "O 2p": {"electrons_per_atom": 5.0, "centre_eV": -1.74, "lower_mark_eV": -4.8, "upper_mark_eV": -0.5}}, "shares_within_0.3_eV_of_the_valence_band_top_percent": {"O 2p": 58, "Tl 6p": 20, "Tl 6s": 17, "the rest": 6}, "shares_within_0.3_eV_of_the_conduction_band_bottom_percent": {"Tl 6p": 54, "O 2p": 5, "Tl 6s": 2, "the rest": 39}, "shares_of_the_highest_filled_state_percent": {"O 2p": 55, "Tl 6p": 20, "Tl 6s": 20, "the rest": 4}, "shares_of_the_lowest_empty_state_percent": {"Tl 6p": 53, "O 2p": 4, "Tl 6s": 1, "the rest": 41}}, "structure": {"cell": {"a": 14.025, "b": 3.738, "c": 6.542, "beta": 106.33}, "sites": [["Cs", "4i", 0.1202, 0, 0.3426], ["Tl", "4i", 0.352, 0, 0.1415], ["O", "4i", 0.2477, 0, 0.7955]], "relaxed_in": "r²SCAN+rVV10", "starting_structure": "a calculated one from the Materials Project"}, "ground_state": {"method": "r²SCAN+rVV10", "program": "our DFT code", "energy_above_hull_meV_per_atom": 0, "magnetic_order": "none"}, "notes_on_the_results": {"notes": ["The highest energy at which Cs 5p holds most of the states is −7.74 eV, and the next band begins 2.25 eV above that."]}, "run_times": {"this_property": ["Our DFT code, r²SCAN+rVV10 single point with density of states (6 atoms, 196 k-points, 2,025-point k-mesh for the density of states): 18 s on 16 vCPUs (AMD EPYC)."]}}